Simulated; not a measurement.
{"formula": "Sr4Mn3O10", "space_group": "I4/mmm", "property": "magnetic ground state among collinear orders", "method": {"name": "r²SCAN+U (U = 1.7 eV on Mn)", "program": "dft", "known_error": "On oxides and halides with a U in our tests, it told rightly whether a magnet has a net moment or is an antiferromagnet in 158 of 184, missed measured ordered moments by 0.3 μB on average, and gave an order to 10 of 11 that really have none. Its competing phases and elements may have used any of our builds. Put on one zero, their energies agreed within 0.13 meV per atom in nine of ten, but about one magnetic run in fifty ended in another state."}, "notes": ["The moments are spins alone, and a site's is that within a sphere whose radius is about 0.4 of its atom's shortest bond.", "A label such as Mn1 counts that element's sites, in the structure's order.", "In our tests on oxides, the gap in r²SCAN with a U missed measured ones by 0.5 eV on average, and was about as often too wide as too narrow."], "caution": "Some of these results are doubtful; see the notes after them.", "values": {"magnetic_order": "antiferromagnetic", "kind_of_order_is_decided_in_this_method": true, "net_moment_μB_per_formula_unit": 0.0, "site_moments_μB": {"Mn1": [2.51, -2.51], "Mn2": [2.54, -2.54]}, "list_of_orders": [{"order": "the ground state's order (spins opposed in all of the Mn1–Mn1 pairs at 3.81 Å, all of the Mn2–Mn2 pairs at 3.81 Å, all of the Mn1–Mn2 pairs at 3.85 Å and half of the Mn2–Mn2 pairs at 6.69 Å)", "energy_meV_per_magnetic_atom": -60}, {"order": "spins opposed in all of the Mn1–Mn1 pairs at 3.81 Å, all of the Mn2–Mn2 pairs at 3.81 Å, none of the Mn1–Mn2 pairs at 3.85 Å and half of the Mn2–Mn2 pairs at 6.69 Å", "energy_meV_per_magnetic_atom": -54}, {"order": "spins opposed in half of the Mn1–Mn1 pairs at 3.81 Å, half of the Mn2–Mn2 pairs at 3.81 Å, all of the Mn1–Mn2 pairs at 3.85 Å and half of the Mn2–Mn2 pairs at 6.69 Å", "energy_meV_per_magnetic_atom": -42}, {"order": "parallel spins", "energy_meV_per_magnetic_atom": 0}]}, "structure": {"cell": {"a": 3.797, "c": 27.673}, "sites": [["Sr", "4e", 0, 0, 0.2984], ["Sr", "4e", 0, 0, 0.4321], ["Mn", "2a", 0, 0, 0], ["Mn", "4e", 0, 0, 0.1389], ["O", "4c", 0, 0.5, 0], ["O", "4e", 0, 0, 0.0688], ["O", "4e", 0, 0, 0.2076], ["O", "8g", 0, 0.5, 0.1383]], "relaxed_in": "r²SCAN+U (U = 1.7 eV on Mn)", "starting_structure": "a calculated one from the Alexandria database"}, "ground_state": {"method": "r²SCAN+U", "program": "dft", "energy_above_hull_meV_per_atom": 20}, "notes_on_the_results": {"notes": ["By their coarse meshes of k-points, the list's energies can be several meV off.", "Another structure of this formula, a measured one (COD 1519040) in space group Cmce, lies 15 meV per atom below the crystal.", "Spins are opposed in all of the Mn1–Mn1 pairs at 3.80 Å and in all of the Mn2–Mn2 pairs at 3.80 Å. The pairs that O bridges at over 140° are Mn–O–Mn at 3.80 Å (179 to 180°) and 3.84 Å (180°), all opposed.", "This is the lowest state found from 15 collinear starts. The list's distances and energies, per Mn, are from rougher runs with fewer k-points, on the structure relaxed from parallel spins. With the two compared states relaxed and with the full k-points, this state lies 64 meV per Mn below parallel spins. The list leaves out further states, from −31 up. In the list, the state at 0 is a metal."]}}